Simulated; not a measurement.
{"formula": "Rb3OsH7", "space_group": "Fmm2", "property": "Bader charges", "method": {"name": "r²SCAN, with Bader's analysis of the density", "program": "our DFT code", "known_error": "In our tests on over 100 crystals, our DFT code's and VASP's mean charges of an element differed by 0.01 e in the median, and by about 0.3 e at most, in perchlorates, where our DFT code's match a calculation with all the electrons."}, "notes": ["Sites are numbered by element in the order of the structure's list, and are given only where an element's atoms differ by 0.05 e or more.", "A Bader charge is not an oxidation state: in a salt it's usually smaller, and in an alloy it also counts how the atoms share the space.", "Our own script averages the atoms' charges, and gives any maximum of the density on a bond between two like atoms of a non-metal or metalloid to those atoms.", "The values leave out spin–orbit coupling.", "The remaining notes are on the crystal's structure and ground state.", "The gap in r²SCAN is typically 20 to 30% too narrow, by our tests.", "With spin–orbit coupling a gap in r²SCAN is usually too narrow, so it needn't be nearer the real one than the gap without."], "structure": {"cell": {"a": 8.652, "b": 9.255, "c": 8.478}, "sites": [["Rb", "4a", 0, 0, 0], ["Rb", "8b", 0.25, 0.25, 0.2369], ["Os", "4a", 0, 0, 0.4822], ["H", "4a", 0, 0, 0.6812], ["H", "8c", 0, 0.1871, 0.4825], ["H", "8d", 0.1102, 0, 0.3218], ["H", "8d", 0.1859, 0, 0.5387]], "relaxed_in": "r²SCAN", "starting_structure": "a calculated one from the Alexandria database"}, "values": {"mean_charges_e": {"Rb": 0.8, "Os": 0.48, "H": -0.41}, "charges_of_unlike_sites_e": {"H1": -0.41, "H2": -0.48, "H3": -0.36, "H4": -0.39}, "mean_basin_volumes_Å3": {"Rb": 27.6, "Os": 19.6, "H": 9.6}}, "ground_state": {"method": "r²SCAN", "program": "our DFT code", "energy_above_hull_meV_per_atom": 0, "magnetic_order": "none"}, "run_times": {"this_property": ["Our DFT code, r²SCAN single point with Bader charges (11 atoms, 6×6×6 k-mesh): 20 s on 4 vCPUs (Intel Xeon)."]}}